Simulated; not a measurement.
{"formula": "La3AgAl", "space_group": "C2/m", "property": "Bader charges", "method": {"name": "r²SCAN, with Bader's analysis of the density", "program": "our DFT code", "known_error": "In our tests on over 100 crystals, our DFT code's and VASP's mean charges of an element differed by 0.01 e in the median, and by about 0.3 e at most, in perchlorates, where our DFT code's match a calculation with all the electrons."}, "notes": ["Sites are numbered by element in the order of the structure's list, and are given only where an element's atoms differ by 0.05 e or more.", "A Bader charge is not an oxidation state: in a salt it's usually smaller, and in an alloy it also counts how the atoms share the space.", "Our own script averages the atoms' charges, and gives any maximum of the density on a bond between two like atoms of a non-metal or metalloid to those atoms.", "Electrons between the atoms, as in an electride, count as an atom's unless the density has a maximum there."], "caution": "The crystal's structure or ground state is in some doubt; see the notes after the results.", "values": {"mean_charges_e": {"La": 0.9, "Ag": -1.36, "Al": -1.34}, "charges_of_unlike_sites_e": {"La1": 0.69, "La2": 1.09, "La3": 0.93}, "mean_basin_volumes_Å3": {"La": 27.8, "Ag": 30.9, "Al": 32.2}}, "structure": {"cell": {"a": 16.124, "b": 5.37, "c": 6.827, "beta": 97.34}, "sites": [["La", "4i", 0.0253, 0, 0.2686], ["La", "4i", 0.2192, 0, 0.6293], ["La", "4i", 0.3923, 0, 0.0482], ["Ag", "4i", 0.2035, 0, 0.104], ["Al", "4i", 0.4171, 0, 0.523]], "relaxed_in": "r²SCAN", "starting_structure": "a calculated one from the Alexandria database"}, "ground_state": {"method": "r²SCAN", "program": "our DFT code", "energy_above_hull_meV_per_atom": 36, "magnetic_order": "ferromagnetic", "kind_of_order_is_decided_in_this_method": false}, "notes_on_the_results": {"notes": ["The remaining notes are on the crystal's structure and ground state.", "The magnetic order is undecided, since the lowest states are too close to rank with confidence. DFT often gives a metal weak moments that the real one lacks, so this one's may not be real."]}, "run_times": {"this_property": ["Our DFT code, r²SCAN single point with Bader charges (10 atoms, 288 k-points, spin-polarised): 54 s on 16 vCPUs (AMD EPYC)."]}}